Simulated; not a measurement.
{"formula": "BiSbTe3", "space_group": "P2/m", "property": "a dopant's or impurity's charge states, levels and formation energy", "of": {"defect": "interstitial Au"}, "series": ["Guests between the atoms in BiSbTe3 (P2/m)", "Au between the atoms in different crystals"], "results": {"r²SCAN+rVV10": {"method": {"name": "r²SCAN+rVV10 supercell at one k-point, searched from several starting structures in PBEsol, with more supplied afterwards, corrected for its size, and set against HSE06's band edges, with the energies of the states that are stable or nearly so from a larger supercell of 100 atoms at four k-points", "program": "VASP 6.6.1 for the supercells and the alignment of the band edges, and our DFT code for the host's permittivities, gap in HSE06 and competing phases, with our own scripts for the search, the relaxations and the size correction", "known_error": "As it's run here, against 10 measured levels of interstitials (all in Si or Ge), this method was 0.08 eV off on average, or 7% of the gap (18% at worst), where guessing mid-gap is 27% off. Any that it didn't find in the gap (2) count as at its edge. That passed our mark. As it's run here, against 33 measured levels of 4d and 5d metals on a site (21 in Si or Ge), this method was 0.18 eV off on average, or 14% of the gap (35% at worst), and mostly too high, where guessing mid-gap is 26% off. Any that it didn't find in the gap (5) count as at its edge. That passed our mark. For impurities of all sorts it missed our pass mark in Ge, since it lacked over a fifth of the levels and it often mistook the change from one guest to another: 29 levels were 24% of the gap off on average, and mostly too high. The tests of the method as it's run here weren't blind: the calculation, and our rules for which values count, were refined after results on those cases had been seen, though nothing was fitted to them. Formation energies were checked only for 8 interstitial 3d metals in Si, and were 0.43 eV (16%) from measured ones on average, and mostly too low.", "formation_energies": "They are VASP's, all raised by 0.01 eV, which is our DFT code's difference from it on single points at a charge of +1, each with its own elements. That is because VASP's PAW files here are lighter."}, "values": {"host_band_gap_in_HSE06_eV": 0.6, "stable_charges": [1, -1], "further_charges_may_be_stable": true, "transition_levels": [{"charges": "+1/-1", "above_valence_band_eV": 0.51, "below_conduction_band_eV": 0.09}], "formation_energy_with_fermi_level_at_valence_band_top_eV": {"+1": 0.51, "-1": 1.54}, "formation_energy_with_fermi_level_in_mid_gap_eV": 0.82, "growth_for_these_energies": {"chemical_potentials_from_elements_at_0_K_eV": {"Au": 0.0}}}, "bader_charges": {"method": "Bader's partition of r²SCAN+rVV10's density in our DFT code, on VASP's structures and spins, in units of e. They are usually much smaller than formal charges.", "by_the_cell's_charge": {"+1": {"guest": -0.29, "nearest_neighbours": [{"element": "Sb", "count": 1, "mean_charge": 0.63, "in_the_perfect_crystal": 0.6}, {"element": "Te", "count": 3, "mean_charge": -0.24, "in_the_perfect_crystal": -0.38}]}, "−1": {"guest": -0.43, "nearest_neighbours": [{"element": "Sb", "count": 1, "mean_charge": 0.52, "in_the_perfect_crystal": 0.6}, {"element": "Te", "count": 3, "mean_charge": -0.47, "in_the_perfect_crystal": -0.58}]}}}, "second_code": {"method": "Our DFT code repeated the stable states in r²SCAN+rVV10 as single points on VASP's structures and spins, with its own PAW files and its own energies of the elements. It then searched each for a lower electronic state, with the spin free and the atoms held. The structures, the band edges, any change in a larger supercell and any hydrogen-like estimate are taken from the first calculation, so those aren't checked.", "levels_above_valence_band": {"(+1/−1)": {"VASP_eV": 0.51, "dft_eV": 0.52, "difference_as_percent_of_the_gap": 1.5}}, "formation_energy_from_the_elements_in_mid_gap": {"VASP_eV": 0.81, "dft_eV": 0.82, "difference_as_percent": 0.9}, "search_by_charge": {"+1": "It found no state more than 0.05 eV lower.", "−1": "It found no state more than 0.05 eV lower."}}}, "HSE06": {"method": {"name": "HSE06 supercell at one k-point, with the atoms relaxed from where r²SCAN+rVV10 left them after a search in PBEsol, and from the structures that were supplied afterwards, and corrected for its size, with r²SCAN+rVV10's changes of energy in a larger supercell of 100 atoms at four k-points", "program": "Our DFT code, after the semilocal runs in VASP 6.6.1, with our own scripts for the search, the relaxations and the size correction", "known_error": "As it's run here, against 9 measured levels of interstitials (all in Si or Ge), this method was 0.13 eV off on average, or 12% of the gap (28% at worst), where guessing mid-gap is 26% off. Any that it didn't find in the gap (2) count as at its edge. That missed our pass mark, since it lacked over a fifth of the levels. It gave no value for 1 more. As it's run here, against 33 measured levels of 4d and 5d metals on a site (21 in Si or Ge), this method was 0.12 eV off on average, or 10% of the gap (32% at worst), and mostly too high, where guessing mid-gap is 26% off. Any that it didn't find in the gap (6) count as at its edge. That passed our mark. For impurities of all sorts it missed our pass mark in Ge, since it lacked over a fifth of the levels and it often mistook the change from one guest to another: 30 levels were 24% of the gap off on average, and mostly too high. The tests of the method as it's run here weren't blind: the calculation, and our rules for which values count, were refined after results on those cases had been seen, though nothing was fitted to them."}, "values": {"host_band_gap_eV": 0.63, "stable_charges": [1, -1], "further_charges_may_be_stable": true, "transition_levels": [{"charges": "+1/-1", "above_valence_band_eV": 0.54, "below_conduction_band_eV": 0.1}]}}, "DD-RSH-CAM": {"method": {"name": "DD-RSH-CAM supercell at one k-point, with the atoms relaxed from where r²SCAN+rVV10 left them after a search in PBEsol, and from the structures that were supplied afterwards, and corrected for its size, with r²SCAN+rVV10's changes of energy in a larger supercell of 100 atoms at four k-points", "program": "Our DFT code, after the semilocal runs in VASP 6.6.1, with our own scripts for the search, the relaxations and the size correction", "known_error": "As it's run here, against 9 measured levels of interstitials (all in Si or Ge), this method was 0.23 eV off on average, or 20% of the gap (54% at worst), and mostly too high, where guessing mid-gap is 26% off. Any that it didn't find in the gap (2) count as at its edge. That missed our pass mark, since it lacked over a fifth of the levels. It gave no value for 1 more. As it's run here, against 31 measured levels of 4d and 5d metals on a site (21 in Si or Ge), this method was 0.17 eV off on average, or 13% of the gap (32% at worst), and mostly too high, where guessing mid-gap is 25% off. Any that it didn't find in the gap (6) count as at its edge. That passed our mark. It gave no value for 2 more. For impurities of all sorts it missed our pass mark in Ge, since it lacked over a fifth of the levels and it often mistook the change from one guest to another: 30 levels were 23% of the gap off on average, and mostly too high. The tests of the method as it's run here weren't blind: the calculation, and our rules for which values count, were refined after results on those cases had been seen, though nothing was fitted to them."}, "values": {"host_band_gap_eV": 0.47, "stable_charges": [1, -1], "further_charges_may_be_stable": true, "transition_levels": [{"charges": "+1/-1", "above_valence_band_eV": 0.4, "below_conduction_band_eV": 0.08}]}}}, "agreement": "The functionals r²SCAN+rVV10, HSE06 and DD-RSH-CAM agree that this defect can turn positive (a donor level) or negative (an acceptor level), and that it is stable at a charge of +1 and −1. A level counts here however deep it is, and needn't dope the crystal. Further charges may be stable in each. The one level that can be compared is (+1/−1): r²SCAN+rVV10, HSE06 and DD-RSH-CAM put it 85%, 86% and 85% of the way up their gaps, and differ by 1% of the gap. These results aren't independent: they share the structures that were supplied, the hybrids otherwise start from r²SCAN+rVV10's structures and spins, or from each other's, and try no other charge, and r²SCAN+rVV10 takes HSE06's band edges.", "formation_energy_from_the_elements_in_mid_gap": {"about": "The guest comes from its element at 0 K, and any atom that it replaces returns to its own, so no compound limits their chemical potentials. The Fermi level is in the middle of HSE06's gap, and each method has its own lowest charge there. The elements have r²SCAN's structures and magnetic orders in each method, but for weak moments and moves worth under 0.05 eV, and any change that r²SCAN found in a larger supercell is added in each. Unless it's noted otherwise, the r²SCAN and rev-vdW-DF2 values are VASP's, shifted by our DFT code's difference from it on single points in r²SCAN. The HSE06 value comes from the same code and supercells as its levels, with no dispersion forces. The rev-vdW-DF2 value comes from single points in VASP on r²SCAN's structures and spins, at each charge within 0.5 eV of the lowest in r²SCAN. HSE06's and rev-vdW-DF2's formation energies haven't been checked against measurements.", "r²SCAN+rVV10": {"program": "VASP, shifted towards our DFT code", "charge": 1, "energy_eV": 0.82}, "HSE06": {"program": "our DFT code", "charge": 1, "energy_eV": 0.68, "by_charge_with_fermi_level_at_valence_band_top_eV": {"+1": 0.36, "−1": 1.44}}, "rev-vdW-DF2": {"program": "VASP, shifted towards our DFT code", "charge": 1, "energy_eV": 0.85}, "agreement": {"on_the_sign": "they agree", "spread_eV": 0.17, "spread_as_percent_of_the_mean_size": 22}}, "explaining_quantities": {"about": "These are for the first supercell, and the charges that came out stable, except those whose energy is only an estimate. Each functional relaxes from the last one's structure, and stops once it's predicted to gain under 8 meV more (16 in r²SCAN, after its first step), so distances may be a few hundredths of an Å off its own minimum, or still the last one's. One k-point can split bonds that should be equal, by as much as 6% for a soft centre in a narrow gap, and so a splitting of that size doesn't show a real distortion. A guest's move off its site may be false too. Orbitals are Kohn–Sham ones at the supercell's one k-point, which misses the band edges, and count from that functional's own valence-band top with no correction for the cell's charge, so they aren't transition levels. The nearest atoms needn't all be bonded.", "host_band_edges_on_r²SCAN+rVV10's_structure_with_the_mean_potentials_aligned": {"r²SCAN+rVV10": {"valence_band_top_eV": 0.0, "conduction_band_bottom_eV": 0.44}, "HSE06": {"valence_band_top_eV": -0.16, "conduction_band_bottom_eV": 0.44}}, "host_static_permittivity_in_r²SCAN_principal_values": [27.1, 157.0, 159.9], "r²SCAN+rVV10": {"moments_and_shares": "within VASP's atomic spheres", "by_charge": {"+1": {"nearest_atoms_Å": {"Te": [2.61, 2.61, 2.96], "Sb": [2.71]}, "largest_move_of_a_host_atom_Å": 0.6, "the_cell's_moment_μB": 0, "highest_filled_orbital": {"eV": -0.2, "percent_on_the_guest": 1}, "lowest_empty_orbital": {"eV": 0.61, "percent_on_the_guest": 3}}, "-1": {"nearest_atoms_Å": {"Sb": [2.59], "Te": [2.8, 2.8, 2.85]}, "largest_move_of_a_host_atom_Å": 1.71, "the_cell's_moment_μB": 0, "highest_filled_orbital": {"eV": -0.1, "percent_on_the_guest": 10}, "lowest_empty_orbital": {"eV": 0.69, "percent_on_the_guest": 1}}}}, "HSE06": {"moments_and_shares": "Hirshfeld's and Voronoi's, in our DFT code", "by_charge": {"+1": {"nearest_atoms_Å": {"Te": [2.61, 2.62, 3.0], "Sb": [2.74]}, "largest_move_of_a_host_atom_Å": 0.62, "the_cell's_moment_μB": 0, "highest_filled_orbital": {"eV": -0.18, "percent_on_the_guest": 1}, "lowest_empty_orbital": {"eV": 0.88, "percent_on_the_guest": 2}}, "-1": {"nearest_atoms_Å": {"Sb": [2.61], "Te": [2.8, 2.8, 2.87]}, "largest_move_of_a_host_atom_Å": 1.73, "the_cell's_moment_μB": 0, "highest_filled_orbital": {"eV": -0.07, "percent_on_the_guest": 7}, "lowest_empty_orbital": {"eV": 0.97, "percent_on_the_guest": 1}}}}, "DD-RSH-CAM": {"moments_and_shares": "Hirshfeld's and Voronoi's, in our DFT code", "by_charge": {"+1": {"nearest_atoms_Å": {"Te": [2.62, 2.64, 2.99], "Sb": [2.75]}, "largest_move_of_a_host_atom_Å": 0.62, "the_cell's_moment_μB": 0, "highest_filled_orbital": {"eV": -0.21, "percent_on_the_guest": 1}, "lowest_empty_orbital": {"eV": 0.7, "percent_on_the_guest": 2}}, "-1": {"nearest_atoms_Å": {"Sb": [2.62], "Te": [2.82, 2.83, 2.88]}, "largest_move_of_a_host_atom_Å": 1.76, "the_cell's_moment_μB": 0, "highest_filled_orbital": {"eV": -0.1, "percent_on_the_guest": 7}, "lowest_empty_orbital": {"eV": 0.79, "percent_on_the_guest": 1}}}}}, "structure": {"host": {"relaxed_in": "r²SCAN+rVV10", "relaxed_by": "our DFT code", "cell": {"a": 7.526, "b": 4.339, "c": 10.692, "beta": 103.61}, "sites": [["Bi", "2m", 0.3967, 0, 0.1951], ["Sb", "2n", 0.1013, 0.5, 0.8084], ["Te", "1a", 0, 0, 0], ["Te", "1e", 0.5, 0.5, 0], ["Te", "2m", 0.2064, 0, 0.646], ["Te", "2n", 0.2771, 0.5, 0.3604]], "starting_structure": "an ordered model of a disordered alloy, made by putting other elements into a structure from the Materials Project or the Crystallography Open Database and relaxing it with the learned potential PET-OMat"}, "defect_in_r²SCAN+rVV10": {"supercell_vectors_Å": [[-7.526, 8.678, 0.004], [5.016, 4.339, 10.388], [2.51, 8.678, -10.393]], "the_16_nearest_atoms_from_the_guest_by_charge_Å": {"+1": [["Te", 2.39, 1.04, -0.01], ["Te", -2.03, -1.64, -0.19], ["Sb", -0.7, 1.18, -2.34], ["Te", 0.58, -1.22, 2.64], ["Te", -1.77, 3.17, -0.4], ["Te", 1.84, -3.36, -0.28], ["Bi", 3.2, -1.18, -1.98], ["Sb", -0.61, -3.43, -2.07], ["Te", -3.06, 0.94, 2.58], ["Te", 0.56, 3.13, 2.63], ["Te", 0.66, -1.2, -4.01], ["Sb", -0.63, 0.97, 4.37], ["Bi", 3.21, 3.22, -2.01], ["Bi", -4.46, -1.21, -2.03], ["Te", 0.68, 3.16, -4.05], ["Te", -3.17, 0.96, -4.01]], "-1": [["Sb", -0.04, -0.03, -2.59], ["Te", 2.56, -0.04, 1.12], ["Te", -1.36, 2.16, 1.16], ["Te", -1.34, -2.24, 1.15], ["Bi", 1.19, 2.13, 3.13], ["Bi", 1.24, -2.16, 3.12], ["Sb", -2.54, -0.02, 3.11], ["Te", 1.36, 2.65, -2.76], ["Te", 1.27, -2.69, -2.8], ["Te", -2.97, -0.1, -2.82], ["Bi", 3.71, 2.15, -0.92], ["Sb", -0.04, 4.32, -0.84], ["Bi", 3.72, -2.26, -0.94], ["Bi", -3.83, 2.1, -0.89], ["Sb", -0.07, -4.43, -0.85], ["Bi", -3.83, -2.25, -0.88]]}}}, "notes": {"on all the methods": ["Charges from +3 to −1 were calculated, in a supercell of 50 atoms whose images lie 11.5 Å apart. There, at one mean-value k-point, away from Γ, VASP relaxed 44 defect structures with PBEsol, and then, with r²SCAN+rVV10, the best at each charge that the defect held. A relaxation stops, often at its first step in the second functional, once it is predicted to gain under 4 meV more in the first or 8 meV in the second (16 after its first step), and that gain is counted. One that runs out of steps may have up to 50 meV left. The size correction (after Kumagai and Oba) uses a static permittivity of 27 to 160 by axis. Across a direct gap of only 0.47 eV that permittivity may be too large, and so the correction too small. It may also be unconverged. Of the structures in PBEsol, 24 began from random places, at a charge of +1. An earlier best structure at each such charge was also relaxed further in PBEsol, towards a tolerance of 0.2 meV. Where PBEsol left other forms near the best there, the lowest few were relaxed in r²SCAN+rVV10 too. That stage found no clearly lower state that is counted. After all that, one more structure was supplied, since other runs of ours suggested a lower state or a further stable charge. At −1 there was one that we had reached by relaxations, at this charge or others, from a structure that our searches by DFT had found for another guest in this crystal. That one was relaxed in r²SCAN+rVV10 in the first supercell and, if it was sound there, in the larger one, which decides. At −1 it gave the only state that the defect holds by itself in r²SCAN+rVV10. This study's search in PBEsol hadn't reached −1. Each form that we had reached so was also tried in PBEsol at any nearby charge where it seemed promising, and only the best were supplied.", "The level (+1/−1) lies so near the conduction-band bottom that the charge −1 may not be stable.", "But for what was supplied, only its likeliest places and some random ones were calculated, so a lower one may have been missed.", "A guest that takes a host atom's site, and leaves that atom between the others, can count as this defect too, but the search often misses such forms. The values aren't compared with those of the two as separate defects, which may cost less.", "Only the nearest neighbours are listed, so longer bonds may be left out.", "Every value leaves out spin–orbit coupling, which in r²SCAN+rVV10 narrows the host's gap by 0.35 eV (78%). It is strong in the 5d shell of Au, so any level or spin that involves that shell is less sure.", "The host was relaxed with its symmetry kept. On a coarser k-mesh that both codes took, VASP's gap with the supercell's PAW files differs from our DFT code's in HSE06 by −0.069 eV (−11.4%), and in DD-RSH-CAM by −0.055 eV (−11.9%). The conduction-band bottom is set by our DFT code's gap, so depths below it from VASP's cells would change by as much against VASP's own.", "DD-RSH-CAM's share of exact exchange comes from the electronic permittivity in r²SCAN, and wasn't made self-consistent. Fitted to the screening in the random-phase approximation on r²SCAN's bands, its inverse range is 1.17 Å⁻¹.", "Spin–orbit coupling closes the host's gap in r²SCAN, or nearly does, and may invert its bands, so that gap's change may understate how far the edges move.", "The search can still miss a lower structure. In 91 settled defects of a random sample, twelve further random starting structures at each charge that they held lowered the least energy at some Fermi level by over 0.1 eV in 11, in r²SCAN's first supercell. The median of those falls was 0.4 eV (17% of the gap), and the largest 1.9 eV. Counting unstable charges too, 27 of 424 states fell by over 0.1 eV. This record's search had one more round than was tested there, and how often that still misses a structure wasn't measured.", "To scale any error here, 0.1 eV is 17% of this crystal's gap in HSE06. The tests and other runs of ours that the methods' notes cite mostly used earlier builds of the programs."], "on r²SCAN+rVV10": ["Aligned by the mean electrostatic potential, HSE06's valence-band top lies 0.16 eV below r²SCAN+rVV10's, and its conduction-band bottom 0.01 eV above r²SCAN+rVV10's, whose gap is 0.44 eV with the supercell's settings. Unless it is said below, a deep level stays put while those edges move, so its depth changes by that edge's shift.", "With r²SCAN+rVV10, VASP also relaxed the states that are stable or nearly so in a larger supercell, of 100 atoms whose images lie 15.1 Å apart, and corrected them likewise. That changed their energies by +0.10 eV at +1 and +0.13 eV at −1. In that cell they and the perfect crystal were last relaxed with four k-points in place of one, which by itself changed their energies by up to 0.01 eV. The results include those changes, while the structures are the first cell's. Any other charge takes the change of the nearest one that was repeated. Counting from the valence-band top, the first cell alone gave (+1/−1) at 0.49 eV.", "The level (+1/−1) takes more than one electron at once, but there the charge 0 lies 0.09 eV higher by a hydrogen-like estimate, so near that a negative U isn't shown.", "At a charge of +1, it has 3 Te at 2.61 to 2.96 Å and 1 Sb at 2.71 Å. At a charge of −1, it has 1 Sb at 2.59 Å and 3 Te at 2.80 to 2.85 Å, and one Sb atom has moved 1.7 Å away from it.", "Where Au has a partly filled d or f shell, its levels are less sure, since r²SCAN misplaces such a shell. The study stops at a charge of −1, though the defect may have room for more electrons. So a level may be missing, and the formation energy too high where the Fermi level is high.", "The formation energies count from the elements at 0 K, and not from a real growth, since a compound that limits that is held out so that predictions can be checked on it. So they don't tell how readily the defect forms, and may be below zero."], "on HSE06": ["Our DFT code then relaxed the perfect cell and two of the defect's structures in HSE06, on the same lattice but without dispersion forces. The perfect cell's atoms moved by up to 0.05 Å, which gained 0.05 eV, and the defect's structures were given the same moves beforehand. The valence-band top and the gap of 0.63 eV are HSE06's by our DFT code for the crystal's own cell, whose atoms were relaxed likewise, but on a k-mesh and with its symmetry kept. That widened the gap by 0.03 eV.", "At each structure's end our DFT code searched for a lower electronic state, with the net spin free. The atoms were held in that search, so it can miss a state that is lower only once they have moved. For the states that count it found none more than 0.03 eV lower.", "Last, this hybrid relaxed the defect straight from each supplied structure. At −1 that gave the state that counts, whose gain on relaxing is from there.", "With r²SCAN+rVV10, VASP also relaxed the states that are stable or nearly so in a larger supercell, of 100 atoms whose images lie 15.1 Å apart, and corrected them likewise. That changed their energies by +0.10 eV at +1 and +0.13 eV at −1. In that cell they and the perfect crystal were last relaxed with four k-points in place of one, which by itself changed their energies by up to 0.01 eV. HSE06 wasn't run in that cell, and its energies at those charges are given the same changes. Any other charge takes the change of the nearest one that was repeated.", "As the Fermi level rises through the gap, the defect's charge goes from +1 to −1. (+1/−1) lies 0.54 eV above the valence-band top and 0.10 eV below the conduction-band bottom. It takes more than one electron at once, but there the charge 0 lies 0.10 eV higher by a hydrogen-like estimate, so near that a negative U isn't shown.", "Counting from the valence-band top, the study from r²SCAN+rVV10's energies, in HSE06's gap of 0.60 eV on r²SCAN's structure, has (+1/−1) at 0.51 eV.", "At a charge of +1, it has 3 Te at 2.61 to 3.00 Å and 1 Sb at 2.74 Å. At a charge of −1, it has 1 Sb at 2.61 Å and 3 Te at 2.80 to 2.87 Å, and one Sb atom has moved 1.7 Å away from it.", "The defect's own relaxation in HSE06 gained 0.03 eV at +1 and 0.03 eV at −1.", "Where Au has a partly filled d or f shell, its levels are less sure, since its starting structures and spins come mostly from semilocal functionals, and a hybrid too can misplace such a shell. The study stops at a charge of −1, though the defect may have room for more electrons. So a level may be missing where the Fermi level is high."], "on DD-RSH-CAM": ["Our DFT code then relaxed the perfect cell and two of the defect's structures in DD-RSH-CAM, on the same lattice but without dispersion forces. The perfect cell's atoms moved by up to 0.02 Å, which gained 0.00 eV, and the defect's structures were given the same moves beforehand. The valence-band top and the gap of 0.47 eV are DD-RSH-CAM's by our DFT code for the crystal's own cell, whose atoms were relaxed likewise, but on a k-mesh and with its symmetry kept. That widened the gap by 0.01 eV. DD-RSH-CAM's share of exact exchange falls from 100% at short range to 3% at long range, which is the inverse of the crystal's electronic permittivity, and is half way between at 0.4 Å.", "At each structure's end our DFT code searched for a lower electronic state, with the net spin free. The atoms were held in that search, so it can miss a state that is lower only once they have moved. For the states that count it found none more than 0.03 eV lower.", "Last, this hybrid relaxed the defect straight from each supplied structure. At −1 that gave the state that counts, whose gain on relaxing is from there.", "With r²SCAN+rVV10, VASP also relaxed the states that are stable or nearly so in a larger supercell, of 100 atoms whose images lie 15.1 Å apart, and corrected them likewise. That changed their energies by +0.10 eV at +1 and +0.13 eV at −1. In that cell they and the perfect crystal were last relaxed with four k-points in place of one, which by itself changed their energies by up to 0.01 eV. DD-RSH-CAM wasn't run in that cell, and its energies at those charges are given the same changes. Any other charge takes the change of the nearest one that was repeated.", "As the Fermi level rises through the gap, the defect's charge goes from +1 to −1. (+1/−1) lies 0.40 eV above the valence-band top and 0.08 eV below the conduction-band bottom. It takes more than one electron at once, but there the charge 0 lies 0.07 eV higher by a hydrogen-like estimate, so near that a negative U isn't shown.", "Counting from the valence-band top, the study from r²SCAN+rVV10's energies, in HSE06's gap of 0.6 eV, has (+1/−1) at 0.51 eV. That puts (+1/−1) 0.09 eV below HSE06's conduction-band bottom.", "At a charge of +1, it has 3 Te at 2.62 to 2.99 Å and 1 Sb at 2.75 Å. At a charge of −1, it has 1 Sb at 2.62 Å and 3 Te at 2.82 to 2.88 Å, and one Sb atom has moved 1.8 Å away from it.", "The defect's own relaxation in DD-RSH-CAM gained 0.02 eV at +1 and 0.03 eV at −1.", "Where Au has a partly filled d or f shell, its levels are less sure, since its starting structures and spins come mostly from semilocal functionals, and a hybrid too can misplace such a shell. The study stops at a charge of −1, though the defect may have room for more electrons. So a level may be missing where the Fermi level is high."]}, "run_times": ["HSE06 single point, with a search for lower states, in our DFT code (50 atoms): 821 s on 8 vCPUs (Intel Xeon).", "HSE06 relaxation, with a search for lower states, in our DFT code, 2 runs (50 to 51 atoms): 300 to 533 s each on 8 vCPUs (AMD EPYC, Intel Xeon).", "HSE06 band edges of the host in our DFT code, 2 runs (10 atoms): 20 to 21 s each on 16 vCPUs (Intel Xeon).", "HSE06 relaxation of the host's own cell in our DFT code (10 atoms): 47 s on 8 vCPUs (AMD EPYC).", "DD-RSH-CAM single point, with a search for lower states, in our DFT code (50 atoms): 683 s on 8 vCPUs (Intel Xeon).", "DD-RSH-CAM relaxation, with a search for lower states, in our DFT code, 2 runs (50 to 51 atoms): 619 to 1,575 s each on 8 vCPUs (Intel Xeon).", "DD-RSH-CAM band edges of the host in our DFT code, 2 runs (10 atoms): 20 to 38 s each on 16 vCPUs (AMD EPYC, Intel Xeon).", "DD-RSH-CAM relaxation of the host's own cell in our DFT code (10 atoms): 58 s on 8 vCPUs (AMD EPYC).", "HSE06 relaxation, with a search for lower states, in our DFT code (51 atoms): 17 s on one H100.", "DD-RSH-CAM relaxation, with a search for lower states, in our DFT code (51 atoms): 24 s on one H100.", "HSE06 single point of a reference in our DFT code (1 atoms): 9 s on 8 vCPUs (AMD EPYC).", "r²SCAN+rVV10 single point, with a search for lower states, in our DFT code, 3 runs (50 to 51 atoms): 91 to 129 s each on 8 vCPUs (AMD EPYC, Intel Xeon).", "r²SCAN+rVV10 single point of a reference in our DFT code (1 atoms): 5 s on 8 vCPUs (AMD EPYC)."]}